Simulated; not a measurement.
{"capacitor": "A film of wurtzite AlN (0001), 8 cation planes thick, at the polar bulk's lattice, between RhAl(110) electrodes", "model": "It's a periodic stack at 0 K, which starts as one domain with abrupt, coherent interfaces, though the search may move their outermost anions. One slab of the electrode joins the film's top to the next image's bottom, which shorts the capacitor. The cell's area is 83.3 Å², each plane has 10 of the film's cations, and the electrodes are strained onto it. Unless a change is named, the film starts stoichiometric, in whole bilayers. Polarisation is counted from the flat, layered form's, so it points to the metal-polar face.", "method": "Plane-wave PAW DFT in VASP 6.6.1 at 520 eV, with 2 irreducible k-points, Gaussian smearing of 0.15 eV and no spin. For each face the learned potential PET-MAD proposed structures, from a basin-hopping search of the registry and the outermost atoms' places, at one orientation of the electrode. The whole stack's atoms and its third cell vector were then relaxed in r²SCAN+rVV10, with PET-MAD proposing the steps. Every other method is a single point on that structure. A barrier is the distance from the Fermi level to the film's band edge, extrapolated to its outermost cations along the straight line of the electrostatic potential at its middle's atoms, whose slope is the field. In a polar (001) fluorite that line is fitted with a tail from each face, which falls to 31% a plane, so its field is the one that the middle would have without the faces' distortions. r²SCAN+rVV10's edges are those of a crystal that repeats the film's middle, on a Γ-centred mesh and without spin–orbit coupling. Each other method's edges are those, moved by its difference from r²SCAN+rVV10 in the bulk. r²SCAN+rVV10, PBEsol, LDA and RPBE, whose gaps are too small, are each self-consistent in the whole stack, as is TASK, whose gap is wider. The values with HSE06's edges keep r²SCAN+rVV10's potential and Fermi level in the stack. The polarisation is the Berry phase of the crystal that repeats the middle, and the displacement field adds the electrons' response to the film's field, by PBEsol's optical permittivity. A layer's offset is null where it lacks a fifth or more of the bulk's anions. A contact is a pair within 1.2 times the sum of its covalent radii, and isn't a bond where anions lie between two metals.", "known_errors": "These ideal interfaces miss our marks against measured ones, which are rough, oxidised and full of defects. Our 52 barriers with HSE06's edges are a mean of 0.6 eV (28%) off, counting three that we couldn't calculate as wholly wrong, and their changes between electrodes 0.47 eV (94%), with 71% of signs right. In GaN the Fermi level always came out too near the valence band, by up to 1.2 eV. In our own tests, HSE06 in the whole stack differed from its edges alone by a mean of 0.15 eV, and by up to 0.7 (25%). An electrode twice as thick moved two stacks' barriers by up to 0.07 eV (3%), and Quantum ESPRESSO matched VASP's PBEsol barriers to a mean of 0.01 eV (under 1%). The barriers' changes on switching also miss our mark. Eight are a mean of 0.7 eV (130%) from measured ones, which is worse than guessing no change. SrRuO₃'s screening length on BaTiO₃ is 2.1 and 3.4 times two measured ones. An electrode twice as thick moved two stacks' changes by 0.05 eV (14 and 10%). Faces of nearly the same energy can have very different barriers, and the search can miss a lower one. Between HfO₂, Hf₀.₅Zr₀.₅O₂ and ZrO₂ on one electrode, beyond the usual shift between those films, 30% of the barriers differed by over 0.25 eV (14% of their mean), and the worst by 2.5 eV, which can reverse the change on switching. So such a difference may come from the face that was found, and not from the film or electrode.", "numerical_checks": "The relaxation took 8 DFT points, and left a largest force of 0.019 eV/Å. A single point with spin ended with no moment over 0.05 µB. A finer k-mesh moves PBEsol's barriers by up to 0.031 eV (0.7% of its gap), and the voltage across the film from -0.165 to -0.217 V (by 31%).", "doubts": ["The electrode is strained by up to 6.4%.", "Some of these results are doubtful; see the notes after them."], "the_film's_bulk": {"lattice": "stress-free", "atoms_in_its_cell": 4, "that_cell's_r²SCAN+rVV10_edges_A": [3.101, 3.101, 4.968], "angles_deg": [90.0, 90.0, 120.0], "gaps_eV": {"r²SCAN+rVV10": 4.93, "PBEsol": 4.22, "LDA": 4.32, "RPBE": 4.34, "TASK": 6.01, "HSE06": 5.67}, "the_polar_phase's_r²SCAN+rVV10_polarisation_across_the_film_uC_per_cm2": 135.2, "its_PBEsol_optical_permittivity": 4.7}, "the_electrodes": {"crystal": "CsCl-type RhAl", "face": "RhAl(110)", "r²SCAN+rVV10_bulk_a_b_c_A": [2.975, 2.975, 2.975], "principal_strains_to_fit_the_film_percent": [6.4, 4.2], "atomic_planes": 5, "atoms_in_its_first_plane": {"Al": 6, "Rh": 6}}, "on_switching": {"about": "The downward state is the upward one inverted. Each polarity has its own lowest interfaces, so these include any change in their bonding or registry, which a real electrode may not follow. The effective screening length is ε₀ times the barrier's change over the displacement field's, and is negative where that bonding outweighs the imperfect screening.", "either_electrode": {"electron_barrier_with_the_polarisation_pointing_away_less_towards_it_eV": {"r²SCAN+rVV10": 0.15, "PBEsol": 0.17, "LDA": 0.2, "RPBE": 0.15, "TASK": 0.14, "the_methods_agree_in_sign": "yes", "PBEsol_on_a_finer_k-mesh": 0.22}, "r²SCAN+rVV10_effective_screening_length_A": 0.005}}, "polarised_upwards": {"outcome": "It stays polar, with 100% of the bulk's polarisation across its middle.", "between_the_outermost_cation_planes_A": 17.42, "barriers_at_the_bottom_and_top_eV": {"HSE06's edges on r²SCAN+rVV10's line-up": {"for_electrons": [3.21, 3.07], "for_holes": [2.45, 2.6]}, "r²SCAN+rVV10": {"for_electrons": [3.12, 2.97], "for_holes": [1.8, 1.95]}, "PBEsol": {"for_electrons": [2.62, 2.46], "for_holes": [1.59, 1.76]}, "LDA": {"for_electrons": [2.72, 2.53], "for_holes": [1.59, 1.79]}, "RPBE": {"for_electrons": [2.7, 2.55], "for_holes": [1.63, 1.78]}, "TASK": {"for_electrons": [3.94, 3.8], "for_holes": [2.06, 2.2]}, "PBEsol_on_a_finer_k-mesh": {"for_electrons": [2.64, 2.43], "for_holes": [1.57, 1.79]}}, "upward_field_in_the_film_MV_per_cm": {"r²SCAN+rVV10": -0.8, "PBEsol": -0.9, "LDA": -1.1, "RPBE": -0.9, "TASK": -0.8}, "r²SCAN+rVV10_in_the_middle": {"upward_polarisation_of_its_structure_at_no_field_uC_per_cm2": 134.8, "upward_displacement_field_uC_per_cm2": 134.5, "strain_across_the_film_percent": 0.0}, "r²SCAN+rVV10_cation_planes_from_the_bottom": {"height_A": [0.0, 2.48, 4.97, 7.45, 9.94, 12.42, 14.9, 17.42], "cations'_offset_above_their_layer's_anions_A": [0.57, 0.58, 0.59, 0.59, 0.59, 0.59, 0.59, 0.62], "that_offset_in_the_bulk_A": [0.59, 0.59, 0.59, 0.59, 0.59, 0.59, 0.59, 0.59], "states_at_the_Fermi_level_per_eV_and_cation": [0.0045, 0.0009, 8.3e-05, 1.3e-05, 4.2e-05, 0.0003, 0.0044, 0.016], "cations'_mean_Bader_charge_e": [2.39, 2.4, 2.4, 2.4, 2.4, 2.4, 2.4, 2.23]}, "r²SCAN+rVV10_interfaces": {"bottom": {"outermost_cations_to_the_electrode's_first_plane_A": 2.58, "that_plane's_buckling_A": 0.43, "outermost_non-metals'_heights_beyond_those_cations_A": {"N": [0.49, 0.49, 0.53, 0.53, 0.58, 0.59, 0.6, 0.6, 0.65, 0.69]}, "contacts_from_the_film_to_the_electrode": [{"pair": "N–Al", "per_nm2": 7.2, "shortest_and_mean_A": [1.91, 1.96]}, {"pair": "N–Rh", "per_nm2": 4.8, "shortest_and_mean_A": [2.18, 2.23]}, {"pair": "Al–Al", "per_nm2": 4.8, "shortest_and_mean_A": [2.72, 2.78]}, {"pair": "Al–Rh", "per_nm2": 8.4, "shortest_and_mean_A": [2.75, 2.98]}], "Bader_charge_of_the_electrode's_nearer_half_e_per_nm2": 5.01, "outermost_non-metals'_mean_Bader_charges_e": {"N": -2.26}, "search": "Of 192 structures relaxed on PET-MAD, no other was distinct and low enough to try in DFT."}, "top": {"outermost_cations_to_the_electrode's_first_plane_A": 2.49, "that_plane's_buckling_A": 0.19, "outermost_non-metals'_heights_beyond_those_cations_A": {"N": [-0.68, -0.68, -0.65, -0.65, -0.61, -0.6, -0.6, -0.6, -0.57, -0.56]}, "contacts_from_the_film_to_the_electrode": [{"pair": "Al–Rh", "per_nm2": 12.0, "shortest_and_mean_A": [2.52, 2.79]}, {"pair": "Al–Al", "per_nm2": 4.8, "shortest_and_mean_A": [2.75, 2.79]}], "Bader_charge_of_the_electrode's_nearer_half_e_per_nm2": -4.52, "outermost_non-metals'_mean_Bader_charges_e": {"N": -2.4}, "search": "Of 192 structures relaxed on PET-MAD, no other was distinct and low enough to try in DFT."}}, "r²SCAN+rVV10_structure": {"formula": "N80Al110Rh30", "cell_A": [[0.0, 5.371, 0.0], [-15.503, 0.0, 0.0], [0.59, 1.207, 30.579]], "only_these_atoms_are_printed": "those from 0.7 Å inside the outermost cations' planes to 3.7 Å outside", "atoms_x_y_z_A": "Rh -7.74 2.33 -2.82; Rh -0.05 2.04 -2.76; Rh -13.27 0.57 -2.68; Rh -10.02 3.87 -2.65; Rh -4.98 0.63 -2.64; Rh -2.81 3.80 -2.64; Al -0.05 4.48 -2.51; Al -7.74 5.23 -2.48; Al -10.57 1.15 -2.48; Al -12.66 3.31 -2.48; Al -5.43 3.38 -2.42; Al -2.38 1.11 -2.39; N -7.73 0.75 -0.69; N 0.00 3.68 -0.65; N -10.81 0.90 -0.60; N -12.43 3.55 -0.60; N -6.11 3.49 -0.59; N -1.61 0.93 -0.58; N -13.95 0.92 -0.53; N -9.30 3.53 -0.53; N -4.64 0.86 -0.49; N -3.09 3.57 -0.49; Al -7.72 2.60 -0.09; Al -12.40 0.00 -0.05; Al -13.98 2.71 -0.01; Al -10.85 2.68 -0.01; Al -6.15 5.30 -0.01; Al -1.53 2.73 -0.01; Al -9.30 5.31 0.00; Al -0.01 0.08 0.03; Al -3.11 5.34 0.06; Al -4.59 2.62 0.08; N -9.31 0.00 16.74; N -13.96 2.65 16.75; N -7.76 2.70 16.77; N -3.12 0.01 16.77; N -10.81 2.63 16.81; N -12.37 5.28 16.82; N -4.66 2.72 16.82; N -6.20 0.01 16.83; N -15.46 5.36 16.85; N -1.54 2.65 16.87; Al -7.79 0.90 17.28; Al -12.41 3.45 17.38; Al -13.87 0.89 17.40; Al -9.29 3.62 17.40; Al -3.09 3.61 17.40; Al -4.64 0.92 17.46; Al -1.56 0.82 17.46; Al -6.23 3.58 17.47; Al -15.47 3.56 17.49; Al -10.85 0.84 17.51; Rh -12.47 1.68 19.79; Rh -9.72 5.23 19.81; Rh -2.04 5.18 19.85; Rh -7.14 3.38 19.89; Rh -4.53 1.62 19.92; Al -1.97 2.50 19.93; Al -9.79 2.52 19.94; Rh -14.97 3.42 19.96; Al -4.63 4.35 19.97; Al -15.00 0.70 19.97; Al -12.36 4.36 19.97; Al -7.11 0.71 19.98"}}, "notes_on_the_results": {"doubts": ["In this stack, a finer k-mesh moves PBEsol's barriers by up to 0.031 eV (0.7% of its gap), and the voltage across the film from -0.165 to -0.217 V (by 31%)."]}, "run_times": ["r²SCAN+rVV10 relaxation of the film's bulk crystal in VASP (4 atoms): 126 s on 32 vCPUs (AMD EPYC).", "r²SCAN+rVV10, PBEsol, LDA, RPBE, TASK band edges of the film's bulk crystal in VASP (4 atoms): 22 s on 32 vCPUs (AMD EPYC).", "HSE06 band edges of the film's bulk crystal in VASP (4 atoms): 49 s on 32 vCPUs (AMD EPYC).", "r²SCAN+rVV10 Berry phases and PBEsol optical permittivity of the film's bulk crystal in VASP (4 atoms): 206 s on 32 vCPUs (Intel Xeon).", "r²SCAN+rVV10 relaxation of an electrode's bulk crystal in VASP (2 atoms): 98 s on 16 vCPUs (AMD EPYC).", "search for an interface's structure with the learned potential PET-MAD, 2 runs (140 atoms): 493 to 570 s each on 32 vCPUs (AMD EPYC).", "first relaxation of a capacitor with the learned potential PET-MAD (220 atoms): 25 s on 8 vCPUs (AMD EPYC).", "r²SCAN+rVV10 relaxation of a capacitor in VASP, with steps from PET-MAD (220 atoms): 2,725 s on 32 vCPUs (Intel Xeon).", "r²SCAN+rVV10 single point of a capacitor in VASP, with Bader charges by critic2 (220 atoms): 958 s on 32 vCPUs (Intel Xeon).", "PBEsol, LDA, RPBE single points of a capacitor in VASP (220 atoms): 1,003 s on 32 vCPUs (AMD EPYC).", "PBEsol single point of a capacitor in VASP (220 atoms): 922 s on 32 vCPUs (AMD EPYC).", "r²SCAN+rVV10 single point of a capacitor with spin in VASP (220 atoms): 1,808 s on 32 vCPUs (AMD EPYC).", "TASK single point of a capacitor in VASP (220 atoms): 871 s on 32 vCPUs (AMD EPYC).", "r²SCAN+rVV10 band edges and Berry phase of a crystal that repeats the film's middle in VASP (4 atoms): 68 s on 32 vCPUs (AMD EPYC)."]}